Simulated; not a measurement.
{"film": "amorphous In–Ga–Zn oxide (In:Ga:Zn = 3:2:1)", "defect": "one H in an oxygen vacancy", "method": "Plane-wave PAW DFT in VASP 6.6.1, with the potentials In_d, Ga_d_GW, Zn, O and H, at 450 eV, in a periodic amorphous cell of about 72 metal atoms, made self-consistent at the one k-point (¼, ¼, ¼). Each run begins with a rough one in PBEsol, which in a charged cell gives a BRMIX warning, as it starts from neutral atoms. Every run is a single point at a structure that r²SCAN relaxed in our DFT code, in a cell that a learned potential had quenched. A defect's structure is a minimum from a search about one site. It needn't be the lowest there, nor its charge the stable one. The cell has one defect for about 100 O, and a uniform background cancels any charge. Its O are matched to the perfect film's by the least movement, which also names any vacant site, and a distance from the defect is from the nearest of that site and its H. r²SCAN and LAK are meta-GGAs, and HSE06 is a screened hybrid. A quadrupole coupling, as NMR sees it, is C_Q = eQV_zz/h, where V_zz is the largest principal value in size of the electric field gradient at the nucleus, with the atoms at rest and no spin. η is that tensor's asymmetry, from 0 to 1, and near 1 the sign of C_Q means little. Q is 2.85783 for ²H, −25.58 for ¹⁷O, 772 for ¹¹⁵In, 107 for ⁷¹Ga and 122 for ⁶⁷Zn, in mb (Pyykkö, Mol. Phys. 116, 1328, 2018), the last good to 8%. The cores are frozen, so their polarisation is left out. The atoms described are any H, any hydroxyl's O, the nearest metal to any H on metal and, where electrons are trapped, the nearby metal or pair of metals whose spheres gain most s electrons in r²SCAN. Beside an H, those must also match the metals that hold the electrons in our DFT code. If that leaves no O or no metal, the most changed one is added, which is that within 4 Å whose 1s level the defect moves most, up or down. In, Ga and Zn count as bonded to O within 2.65, 2.35 and 2.5 Å, and to H within 2.45, 2.2 and 2.25, and H to O within 1.3.", "film's_making": "The film is modelled by 8 cubic, periodic and stoichiometric cells of 174 atoms, with no surface and no hydrogen of their own. A learned potential cooled each from a melt, at 10 K/ps from 1,900 to 700 K, at no pressure. r²SCAN relaxed the cells to zero pressure, though a cube keeps a shear stress of about 1 GPa, and aged them: it put a vacancy (neutral, and +2) or a proton at each O, or a hydride beside each metal atom, relaxed, undid that and relaxed again, and kept any form that was over 0.04 eV lower with no O–O or metal–metal bond. A wider search can still find lower ones. A sputtered or ALD film isn't made so, and its structure may differ.", "known_errors": "Against PySCF's r²SCAN with all electrons in 11 small molecules, the gradients at In, Ga and Zn were on average 10 to 12% too small with the usual potentials, and 2 to 4% with semicore ones, which free the next s and p shells. With either they were about 4% too small at O, and 3% too large at H. In four cells of amorphous InGaZnO₄, semicore potentials raised In's by 10%, Ga's by 9% and Zn's by 4%. No value here is corrected for that. In five defects' cells with the usual potentials, a cutoff of 600 eV or four k-points moved an element's in r²SCAN by under 1% on average. No larger cell was tried, and no second code has repeated a film.", "lab_check": "Against seven measured couplings of Zn, Ga and O in crystalline oxides and hydroxides, r²SCAN's median miss was 20%, which misses our bar of 15%, LAK's 20% and HSE06's 18%. r²SCAN's were 20 to 26% too small at three Ga, 43% at the one Zn, and up to 17% too large at three O. With semicore potentials, which we tried afterwards, its median miss was 18%. We found none at In or H, or in a film.", "series": "Quadrupole couplings: single H atoms in oxygen vacancies in amorphous In–Ga–Zn oxide (In:Ga:Zn = 3:2:1)", "cell": {"name": "cell 4, site 78", "atoms_with_no_defect": "In36 Ga24 Zn12 O102", "side_Å": 13.03, "film's_density_g/cm³": 6.15}, "charge": "−1", "hydrogen_is": "H on metal", "metals_about_the_vacant_site_in_the_perfect_film": "InGa2Zn", "atoms_within_4_Å_of_the_defect_or_described_below,_by_their_numbers_in_this_cell,_xyz_in_Å": "the vacant site: -0.48 0.18 0.00; H 173: 0.00 0.00 0.00; Ga 53: 0.91 0.78 1.01; Ga 51: -1.42 2.07 -0.62; In 27: 0.67 -0.11 -2.16; O 148: -1.15 0.83 -2.08; O 83: -0.34 2.33 0.92; O 134: 0.25 -2.08 -1.17; O 157: 2.13 -1.12 0.90; Ga 55: 0.85 -2.44 0.58; O 72: 0.54 0.15 2.72; O 125: -3.08 1.39 -0.35; O 86: 2.52 1.62 0.59; Zn 62: -0.92 -1.12 2.84; O 112: -0.32 -2.67 1.96; Zn 64: -3.28 0.22 -1.89; O 76: 2.63 -0.77 -2.03; Ga 44: -1.37 -2.67 -1.78; O 77: -2.68 -0.47 2.73; In 30: 2.06 2.47 -1.69; O 97: -2.85 -1.64 -2.08; In 15: 3.71 -0.07 -0.33; O 88: -1.09 3.38 -1.91; Zn 66: -1.28 2.79 2.65", "about_this_form": ["In r²SCAN this form's highest filled level lies over the conduction edge or within 0.3 eV of it, so in a larger cell the band may take its electrons.", "Its H is bonded as at charge +1, and metals nearby trap the two further electrons. Except in Ga-rich films with no In, such forms nearly always lie over their site's form at +1 in HSE06, even with the Fermi level at the conduction edge.", "The film doesn't go back once this defect is undone, so its changes include a lasting rearrangement."], "nuclei": [{"nucleus": "²H of atom 173", "is": "an H on metal", "neighbours_(and_how_many_O_each_metal_has)": "Ga at 1.57 Å (4 O), In at 2.27 Å (4 O); nearest O at 2.40 and 2.51 Å", "C_Q_MHz": {"r²SCAN": 0.069, "LAK": 0.071, "HSE06": 0.069}, "η": {"r²SCAN": 0.03, "LAK": 0.02, "HSE06": 0.05}}, {"nucleus": "¹⁷O of atom 148", "is": "the most changed O within 4 Å", "neighbours_(and_how_many_O_each_metal_has)": "Ga at 1.93 Å (4 O), In at 2.04 Å (4 O), In at 2.22 Å (5 O), Zn at 2.23 Å (5 O)", "from_the_defect_Å": 2.28, "in_the_perfect_film": "Ga at 2.02 Å (5 O), In at 2.12 Å (6 O), In at 2.22 Å (6 O), In at 2.25 Å (5 O)", "moved_from_there_Å": 1.62, "in_the_perfect_film_in_r²SCAN": {"C_Q_MHz": -2.31, "η": 0.38}, "C_Q_MHz": {"r²SCAN": 3.37, "LAK": 3.19, "HSE06": 3.5}, "η": {"r²SCAN": 0.72, "LAK": 0.69, "HSE06": 0.7}}, {"nucleus": "⁷¹Ga of atom 53", "is": "the nearest metal to an H on metal", "neighbours": "O at 1.85, 1.87, 1.99 and 2.26 Å; H at 1.57 Å; nearest metal Ga at 3.12 Å", "from_the_defect_Å": 1.57, "in_the_perfect_film": "O at 1.86, 1.87, 1.88, 2.04 and 2.05 Å; nearest metal Zn at 2.81 Å", "moved_from_there_Å": 0.17, "in_the_perfect_film_in_r²SCAN": {"C_Q_MHz": -20.4, "η": 0.17}, "C_Q_MHz": {"r²SCAN": 21.7, "LAK": 22.1, "HSE06": 22.6}, "η": {"r²SCAN": 0.84, "LAK": 0.81, "HSE06": 0.81}}, {"nucleus": "¹¹⁵In of atom 30", "is": "a metal with a share of the trapped electrons", "neighbours": "O at 2.16, 2.21 and 2.48 Å; nearest metal In at 2.97 Å", "from_the_defect_Å": 3.63, "in_the_perfect_film": "O at 2.08, 2.13, 2.14, 2.25 and 2.43 Å; nearest metal Ga at 3.12 Å", "moved_from_there_Å": 0.21, "s_electrons_gained_in_r²SCAN": 0.26, "in_the_perfect_film_in_r²SCAN": {"C_Q_MHz": -262, "η": 0.52}, "C_Q_MHz": {"r²SCAN": 331, "LAK": 333, "HSE06": 344}, "η": {"r²SCAN": 0.6, "LAK": 0.64, "HSE06": 0.61}}, {"nucleus": "¹¹⁵In of atom 27", "is": "a metal with a share of the trapped electrons", "neighbours": "O at 2.04, 2.08, 2.18 and 2.24 Å; H at 2.27 Å; nearest metal In at 2.97 Å", "from_the_defect_Å": 2.27, "in_the_perfect_film": "O at 2.12, 2.12, 2.14, 2.17, 2.22 and 2.23 Å; nearest metal Ga at 2.86 Å", "moved_from_there_Å": 0.7, "s_electrons_gained_in_r²SCAN": 0.07, "in_the_perfect_film_in_r²SCAN": {"C_Q_MHz": 153, "η": 0.3}, "C_Q_MHz": {"r²SCAN": -337, "LAK": -330, "HSE06": -357}, "η": {"r²SCAN": 0.86, "LAK": 0.92, "HSE06": 0.86}}], "other_atoms_within_4_Å": {"columns": "the atom (and its neighbours), its distance from the defect in Å, C_Q in MHz in the perfect film in r²SCAN, the same here in r²SCAN, LAK and HSE06, and η here in r²SCAN", "rows": ["Ga 51 (4 O, was 5 O) 2.20 23.7 24.9 25.0 25.6 0.68", "O 83 (InGa2Zn) 2.34 -3.14 -3.19 -3.06 -3.28 0.90", "O 134 (InGa2) 2.40 -4.05 5.00 4.71 5.17 0.82", "O 157 (In2Ga2) 2.57 2.63 3.37 3.15 3.55 0.47", "Ga 55 (4 O) 2.65 9.9 8.4 8.5 8.9 0.82", "O 72 (InGaZn, was InGaZn2) 2.78 2.59 4.15 3.90 4.31 0.39", "O 125 (InGaZn) 2.89 5.93 4.93 4.51 5.15 0.46", "O 86 (In2GaZn) 3.06 3.68 3.14 3.07 3.18 0.77", "Zn 62 (4 O) 3.15 30.9 35.6 36.2 36.2 0.61", "O 112 (InGaZn) 3.33 4.70 -4.56 -4.28 -4.78 0.97", "Zn 64 (5 O, was 4 O) 3.38 26.4 20.2 20.4 -20.7 0.98", "O 76 (In2Ga) 3.41 4.31 5.24 4.80 5.41 0.54", "Ga 44 (4 O) 3.48 11.3 -11.5 -11.7 -12.2 0.67", "O 77 (In2Zn) 3.57 6.03 4.81 4.49 5.02 0.34", "O 97 (InGaZn) 3.64 5.57 4.42 3.99 4.65 0.69", "In 15 (6 O, was 7 O) 3.73 -319 166 164 174 0.29", "O 88 (In2Ga, was In2Ga2) 3.78 1.86 4.76 4.52 4.97 0.15", "Zn 66 (4 O, was 5 O) 3.80 -11.2 21.9 22.3 22.1 0.93"]}, "run_times": ["r²SCAN ground state, with core levels and field gradients, in VASP, 2 runs (174 atoms): 548 to 604 s each on 16 vCPUs (AMD EPYC, Intel Xeon).", "LAK ground state, with core levels and field gradients, in VASP (174 atoms): 746 s on 16 vCPUs (Intel Xeon).", "HSE06 ground state, with core levels and field gradients, in VASP (174 atoms): 2,779 s on 16 vCPUs (AMD EPYC)."]}